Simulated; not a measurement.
{"formula": "MgMnFeO4", "space_group": "P4_122", "property": "effective masses", "method": {"name": "r²SCAN+U without spin–orbit coupling or phonons, as the bare bands' conductivity masses, averaged over each edge's carriers at 300 K", "program": "The DFT code and BoltzTraP2 26.3.1"}, "notes": ["A carrier's mass is the harmonic mean over directions.", "The distance to the next band is the least at one k-point, among the states within 0.1 eV of the edge.", "A density-of-states mass is that of one band with both spins which would hold as many carriers.", "The moments are held in their order, which a real crystal may have lost at 300 K. Another order, even of nearly the same energy, can halve or double a heavy mass.", "These masses can depend strongly on the U, and with the same U two codes differed by a quarter in one of our tests. Real carriers in such a crystal may hop as small polarons, which are left out.", "Coordinates of k are in the reciprocal axes of the conventional cell.", "The remaining notes are on the crystal's structure and ground state.", "In our tests on oxides, the gap in r²SCAN with a U missed measured ones by 0.5 eV on average, and was about as often too wide as too narrow.", "r²SCAN+U can choose the wrong magnetic order, or give one to a crystal that really has none."], "caution": "Some of these results are doubtful; see the notes after them.", "structure": {"cell": {"a": 5.807, "c": 8.731}, "sites": [["Mg", "4a", 0, 0.2469, 0], ["Mn", "4b", 0.5, 0.2445, 0], ["Fe", "4c", 0.256, 0.256, 0.375], ["O", "8d", 0.013, 0.2607, 0.7546], ["O", "8d", 0.2614, 0.4807, 0.9971]], "relaxed_in": "r²SCAN+U (U = 1.7 eV on Mn and 2.5 eV on Fe)", "starting_structure": "a calculated one from the Open Quantum Materials Database"}, "values": {"electron_mass_mₑ": 2.4, "electron_masses_by_direction_mₑ": {"in the ab plane": 1.7, "along c": 11}, "electron_density_of_states_mass_mₑ": 2.0, "effective_density_of_conduction_states_at_300_K_per_cm3": 7e+19, "conduction_bottom_at": "M", "distance_to_the_next_conduction_band_of_its_spin_eV": 0.0, "distance_to_the_conduction_bottom_of_the_other_spin_eV": 2.13, "hole_mass_mₑ": 9.8, "hole_masses_by_direction_mₑ": {"in the ab plane": 12, "along c": 7.4}, "hole_density_of_states_mass_mₑ": 8.7, "effective_density_of_valence_states_at_300_K_per_cm3": 6.4e+20, "valence_top_at": "near k = (0.5, 0.5, 0.26)", "distance_to_the_next_valence_band_of_its_spin_eV": 0.0, "distance_to_the_valence_top_of_the_other_spin_eV": 1.07}, "ground_state": {"method": "r²SCAN+U", "program": "dft", "energy_above_hull_meV_per_atom": 6, "magnetic_order": "ferrimagnetic"}, "notes_on_the_results": {"notes": ["The valence band comes within 0.02 eV of its top at M too.", "HSE06 puts a band edge in another valley, so the masses may differ from these.", "The gap of these bands, 0.92 eV, is well under HSE06's, 2.17, but HSE06 can overstate the gaps of such compounds, so either may be the nearer."], "on_the_method": {"known_error": "We have no test on magnets or on bands as narrow as its holes', whose masses depend strongly on the functional and the U, and whose real carriers often hop as small polarons."}}, "run_times": {"this_property": ["r²SCAN+U single point with band energies, 6 runs (28 atoms, 150 k-points, spin-polarised): from 19 s (bands at 1 k-point) to 5.1 min (bands at 320 k-points) on 16 vCPUs, summing to 9.5 min.", "BoltzTraP2, band interpolation and Boltzmann transport (28 atoms, 8 bands, 224 irreducible k-points): 9 s on 4 vCPUs (AMD EPYC).", "Together these used 2.5 vCPU-hours."]}}